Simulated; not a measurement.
{"formula": "Cs2NaVCl6", "space_group": "Fm-3m", "property": "Bader charges", "method": {"name": "r²SCAN+U+rVV10 (U = 1 eV on V), with Bader's analysis of the density", "program": "our DFT code", "known_error": "In our tests on over 100 crystals, our DFT code's and VASP's mean charges of an element differed by 0.01 e in the median, and by about 0.3 e at most, in perchlorates, where our DFT code's match a calculation with all the electrons."}, "notes": ["A Bader charge is not an oxidation state: in a salt it's usually smaller, and in an alloy it also counts how the atoms share the space.", "Our own script averages the atoms' charges, and gives any maximum of the density on a bond between two like atoms of a non-metal or metalloid to those atoms.", "The remaining notes are on the crystal's structure and ground state.", "In our tests on five chlorides and bromides, the gap in r²SCAN with a U was up to 1.5 eV too narrow.", "r²SCAN+U+rVV10 can choose the wrong magnetic order, or give one to a crystal that really has none."], "caution": "The crystal's structure or ground state is in some doubt; see the notes after the results.", "values": {"mean_charges_e": {"Cs": 0.87, "Na": 0.89, "V": 1.8, "Cl": -0.74}, "mean_basin_volumes_Å3": {"Cs": 35.5, "Na": 8.8, "V": 9.3, "Cl": 30.2}}, "structure": {"cell": {"a": 10.259}, "sites": [["Cs", "8c", 0.25, 0.25, 0.25], ["Na", "4a", 0, 0, 0], ["V", "4b", 0.5, 0.5, 0.5], ["Cl", "24e", 0.2664, 0, 0]], "relaxed_in": "r²SCAN+U+rVV10 (U = 1 eV on V)", "starting_structure": "a measured one from the Crystallography Open Database"}, "ground_state": {"method": "r²SCAN+U+rVV10", "program": "our DFT code", "energy_above_hull_meV_per_atom": 0, "magnetic_order": "ferromagnetic", "kind_of_order_is_decided_in_this_method": false}, "notes_on_the_results": {"notes": ["The remaining notes are on the crystal's structure and ground state.", "The magnetic order is undecided, since the lowest states are too close to rank with confidence. The spins lie 7.3 Å or more apart and hardly couple, so they would be paramagnetic at all but the lowest temperatures.", "The gap depends on the order: in r²SCAN+U+rVV10 and on the same k-points, another state, with opposed spins and no net moment, has a gap that is 0.11 eV wider."]}, "run_times": {"this_property": ["Our DFT code, r²SCAN+U+rVV10 single point with Bader charges (10 atoms, 6×6×6 k-mesh, spin-polarised): 16 s on 16 vCPUs (AMD EPYC)."]}}